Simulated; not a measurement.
{"formula": "NH4Mg(HSO4)(SO4)·2H2O", "space_group": "P-1", "property": "electric field gradients and quadrupole couplings", "method": {"name": "r²SCAN+rVV10", "program": "dft", "known_error": "In our tests on 74 crystals, 83 quadrupole couplings of various elements lay typically 10% from the measured ones, and within 25% four times in five, though small ones can be far off."}, "notes": ["The gradients are for atoms at rest. Vzz is the tensor's principal value of largest size. A coupling is the size of eQVzz/h, for the isotope's tabulated quadrupole moment Q (Stone, IAEA, INDC(NDS)-0833, 2021). A site's number counts its element's sites in the structure's order.", "Our tests had no ²H, and no ¹⁴N in a molecule. Where water or a CH₃, NH₃ or NH₄ group turns, a measured coupling is an average, and can be far smaller.", "The remaining notes are on the crystal's structure and ground state.", "The gap in r²SCAN+rVV10 is typically 20 to 30% too narrow, by our tests."], "values": {"sites": {"N": {"Vzz_1e21_V_per_m2": -0.7, "asymmetry": 0.72, "Vzz_axis": "towards a neighbouring H", "isotope": "14N", "quadrupole_coupling_size_MHz": 0.344, "highest_NQR_line_MHz": 0.321}, "H1": {"Vzz_1e21_V_per_m2": 3.59, "asymmetry": 0.13, "isotope": "2H", "quadrupole_coupling_size_MHz": 0.248, "highest_NQR_line_MHz": 0.194}, "H2": {"Vzz_1e21_V_per_m2": 2.92, "asymmetry": 0.01, "isotope": "2H", "quadrupole_coupling_size_MHz": 0.202, "highest_NQR_line_MHz": 0.152}, "H3": {"Vzz_1e21_V_per_m2": 4.08, "asymmetry": 0.11, "isotope": "2H", "quadrupole_coupling_size_MHz": 0.282, "highest_NQR_line_MHz": 0.219}, "H4": {"Vzz_1e21_V_per_m2": 2.71, "asymmetry": 0.01, "isotope": "2H", "quadrupole_coupling_size_MHz": 0.187, "highest_NQR_line_MHz": 0.141}, "H5": {"Vzz_1e21_V_per_m2": 1.78, "asymmetry": 0.26, "isotope": "2H", "quadrupole_coupling_size_MHz": 0.123, "highest_NQR_line_MHz": 0.1}, "H6": {"Vzz_1e21_V_per_m2": 3.2, "asymmetry": 0.01, "isotope": "2H", "quadrupole_coupling_size_MHz": 0.221, "highest_NQR_line_MHz": 0.167}, "H7": {"Vzz_1e21_V_per_m2": 3.98, "asymmetry": 0.12, "isotope": "2H", "quadrupole_coupling_size_MHz": 0.275, "highest_NQR_line_MHz": 0.214}, "H8": {"Vzz_1e21_V_per_m2": 2.9, "asymmetry": 0.01, "isotope": "2H", "quadrupole_coupling_size_MHz": 0.2, "highest_NQR_line_MHz": 0.15}, "H9": {"Vzz_1e21_V_per_m2": 3.61, "asymmetry": 0.11, "isotope": "2H", "quadrupole_coupling_size_MHz": 0.25, "highest_NQR_line_MHz": 0.194}, "Mg": {"Vzz_1e21_V_per_m2": 0.37, "asymmetry": 0.42, "isotope": "25Mg", "quadrupole_coupling_size_MHz": 1.78, "highest_NQR_line_MHz": 0.518}, "S1": {"Vzz_1e21_V_per_m2": -0.91, "asymmetry": 0.48, "isotope": "33S", "quadrupole_coupling_size_MHz": 1.52, "highest_NQR_line_MHz": 0.791}, "S2": {"Vzz_1e21_V_per_m2": 4.39, "asymmetry": 0.42, "isotope": "33S", "quadrupole_coupling_size_MHz": 7.37, "highest_NQR_line_MHz": 3.79}, "O1": {"Vzz_1e21_V_per_m2": 13.6, "asymmetry": 0.05, "isotope": "17O", "quadrupole_coupling_size_MHz": 8.43, "highest_NQR_line_MHz": 2.53}, "O2": {"Vzz_1e21_V_per_m2": 12.9, "asymmetry": 0.15, "isotope": "17O", "quadrupole_coupling_size_MHz": 7.97, "highest_NQR_line_MHz": 2.38}, "O3": {"Vzz_1e21_V_per_m2": 13.6, "asymmetry": 0.22, "isotope": "17O", "quadrupole_coupling_size_MHz": 8.42, "highest_NQR_line_MHz": 2.5}, "O4": {"Vzz_1e21_V_per_m2": 13.8, "asymmetry": 0.15, "isotope": "17O", "quadrupole_coupling_size_MHz": 8.52, "highest_NQR_line_MHz": 2.54}, "O5": {"Vzz_1e21_V_per_m2": -14.6, "asymmetry": 0.74, "isotope": "17O", "quadrupole_coupling_size_MHz": 9.02, "highest_NQR_line_MHz": 2.49}, "O6": {"Vzz_1e21_V_per_m2": -14.4, "asymmetry": 0.79, "isotope": "17O", "quadrupole_coupling_size_MHz": 8.93, "highest_NQR_line_MHz": 2.45}, "O7": {"Vzz_1e21_V_per_m2": 13.5, "asymmetry": 0.16, "isotope": "17O", "quadrupole_coupling_size_MHz": 8.38, "highest_NQR_line_MHz": 2.5}, "O8": {"Vzz_1e21_V_per_m2": 14.5, "asymmetry": 0.75, "isotope": "17O", "quadrupole_coupling_size_MHz": 8.95, "highest_NQR_line_MHz": 2.47}, "O9": {"Vzz_1e21_V_per_m2": 13.4, "asymmetry": 0.09, "isotope": "17O", "quadrupole_coupling_size_MHz": 8.32, "highest_NQR_line_MHz": 2.49}, "O10": {"Vzz_1e21_V_per_m2": 13.4, "asymmetry": 0.04, "isotope": "17O", "quadrupole_coupling_size_MHz": 8.29, "highest_NQR_line_MHz": 2.49}}}, "structure": {"cell": {"a": 7.002, "b": 7.661, "c": 8.239, "alpha": 85.36, "beta": 73.81, "gamma": 76.95}, "sites": [["N", "2i", 0.2429, 0.261, 0.4937], ["H", "2i", 0.117, 0.0424, 0.8308], ["H", "2i", 0.1195, 0.3005, 0.4449], ["H", "2i", 0.1978, 0.5814, 0.1188], ["H", "2i", 0.2149, 0.3172, 0.6099], ["H", "2i", 0.2612, 0.7847, 0.488], ["H", "2i", 0.2718, 0.1246, 0.5063], ["H", "2i", 0.3224, 0.9212, 0.8488], ["H", "2i", 0.3687, 0.2972, 0.412], ["H", "2i", 0.3908, 0.4578, 0.1584], ["Mg", "2i", 0.253, 0.2527, 0.992], ["S", "2i", 0.2006, 0.618, 0.7648], ["S", "2i", 0.2899, 0.8999, 0.2357], ["O", "2i", 0.0527, 0.7215, 0.9071], ["O", "2i", 0.0857, 0.8699, 0.2645], ["O", "2i", 0.1422, 0.6678, 0.6041], ["O", "2i", 0.2024, 0.4242, 0.797], ["O", "2i", 0.2474, 0.0443, 0.8511], ["O", "2i", 0.261, 0.4578, 0.1361], ["O", "2i", 0.3118, 0.0837, 0.1879], ["O", "2i", 0.3437, 0.8705, 0.4094], ["O", "2i", 0.4025, 0.6555, 0.7486], ["O", "2i", 0.4388, 0.7714, 0.1164]], "relaxed_in": "r²SCAN+rVV10", "starting_structure": "a calculated one from the Open Quantum Materials Database"}, "ground_state": {"method": "r²SCAN+rVV10", "program": "dft", "energy_above_hull_meV_per_atom": 0, "magnetic_order": "none"}, "notes_on_the_results": {"notes": ["By Löwdin's projections, N's p orbital along the axis of Vzz holds 1.42 electrons, and the two across it 1.40 each on average. These counts move charge from anions to cations, so they compare only between sites with like neighbours, and to about 0.03 electron. In our tests an imbalance of under 0.2 electron followed the gradient poorly."]}, "run_times": {"this_property": ["r²SCAN+rVV10 single point with electric field gradients (46 atoms, 96 k-points): 27 s on 16 vCPUs (Intel Xeon).", "r²SCAN+rVV10 single point (46 atoms, 96 k-points): 54 s on 16 vCPUs (Intel Xeon).", "Together these used 22 vCPU-minutes."]}}